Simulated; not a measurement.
{"formula": "MgAl2SnO6", "space_group": "R3", "property": "dielectric response", "method": {"name": "r²SCAN perturbation theory, at 0 K", "program": "dft", "known_error": "In our tests against measurements, in r²SCAN, electronic permittivities of main-group and closed-shell compounds were typically 4% too high (65 crystals), and static ones under 20 were 4% off (85, mostly measured at room temperature)."}, "notes": ["The indices and the reflectance, at normal incidence, hold well below the gap and above the vibrations, and the polarisability is by Clausius and Mossotti's relation. A single permittivity is a mean over directions, and the single index and the reflectance follow from the mean electronic permittivity. The principal indices are listed lowest first, and the birefringence is their spread.", "Tensors have x along a and y in the plane of a and b, and a Born tensor is that of the atom at its site's listed position, with a row for each direction of the field. An element's sites are numbered in the structure's order.", "The listed frequencies are harmonic, at Γ and transverse, with each degenerate set given once. Stability away from Γ wasn't calculated.", "The static permittivity is for a cell that keeps its shape, so it leaves out any part from a piezoelectric strain.", "The values leave out spin–orbit coupling.", "The remaining notes are on the crystal's structure and ground state.", "The gap in r²SCAN is typically 20 to 30% too narrow, by our tests."], "values": {"static_permittivity": 10.6, "electronic_permittivity": 3.4, "ionic_permittivity": 7.21, "refractive_index": 1.84, "principal_refractive_indices": [1.818, 1.856, 1.856], "birefringence": 0.038, "reflectance_below_the_gap": 0.088, "electronic_polarisability_Å3_per_formula_unit": 10.3, "static_permittivity_tensor": [[9.79, 0, 0], [0, 9.79, 0], [0, 0, 12.2]], "electronic_permittivity_tensor": [[3.44, 0, 0], [0, 3.44, 0], [0, 0, 3.31]], "born_charges_e": [{"site": "Mg", "mean": 2.15, "tensor": [[2.13, 0.17, 0], [-0.17, 2.13, 0], [0, 0, 2.19]]}, {"site": "Al1", "mean": 2.97, "tensor": [[3.16, 0.04, 0], [-0.04, 3.16, 0], [0, 0, 2.6]]}, {"site": "Al2", "mean": 3.08, "tensor": [[2.93, -0.23, 0], [0.23, 2.93, 0], [0, 0, 3.39]]}, {"site": "Sn", "mean": 3.89, "tensor": [[3.96, 0, 0], [0, 3.96, 0], [0, 0, 3.76]]}, {"site": "O1", "mean": -2.04, "tensor": [[-2.11, -0.01, 0.22], [0.01, -2.08, -0.31], [0.36, -0.34, -1.94]]}, {"site": "O2", "mean": -1.99, "tensor": [[-2.18, 0.21, -0.01], [0.18, -1.76, 0.17], [-0.03, 0.24, -2.03]]}], "infrared_active_frequencies_cm-1": [224, 270, 304, 319, 352, 375, 381, 425, 454, 478, 485, 534, 539, 585, 588, 657, 691, 712], "permittivity_that_each_adds": [0.15, 0.24, 1.28, 0.27, 0.31, 0.87, 0.36, 1.1, 0.04, 0.22, 0.74, 0.38, 1.02, 0.17, 0.01, 0.01, 0.02, 0.0], "other_optical_frequencies_cm-1": [], "highest_polar_longitudinal_frequency_cm-1": 794}, "structure": {"cell": {"a": 5.011, "c": 13.394}, "sites": [["Mg", "3a", 0, 0, 0], ["Al", "3a", 0, 0, 0.2129], ["Al", "3a", 0, 0, 0.7097], ["Sn", "3a", 0, 0, 0.5016], ["O", "9b", 0.049, 0.3479, 0.7794], ["O", "9b", 0.0532, 0.704, 0.279]], "relaxed_in": "r²SCAN", "starting_structure": "a calculated one from the Alexandria database"}, "ground_state": {"method": "r²SCAN", "program": "dft", "energy_above_hull_meV_per_atom": 69, "magnetic_order": "none"}, "notes_on_the_results": {"notes": ["Of the 7.21 that the ions add to the mean permittivity, 1.28 comes from the vibration at 304 cm⁻¹ (kinetic energy 52% Mg and 40% O), 1.10 from that at 425 cm⁻¹ (63% O and 36% Al) and 1.02 from that at 539 cm⁻¹ (52% O and 46% Al). The lowest vibration that adds 0.1 or more is at 224 cm⁻¹ (44% Sn, 27% Al, 17% Mg and 12% O), and adds 0.15. The polar vibrations' mean frequency, weighted by what each adds and taken over inverse squares, is 381 cm⁻¹.", "The lowest optical vibration's kinetic energy is 44% Sn, 27% Al, 17% Mg and 12% O, and the highest one's 97% O."]}, "run_times": {"this_property": ["r²SCAN DFPT Γ-point phonons, permittivity and Born charges with their ground state (10 atoms, 98 k-points, further k-points of its own for the field's response): 27 s on 16 vCPUs (Intel Xeon)."]}}